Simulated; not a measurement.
{"formula": "Ag3ZrBr8", "space_group": "R-3m", "property": "Bader charges", "method": {"name": "r²SCAN+rVV10, with Bader's analysis of the density", "program": "our DFT code", "known_error": "In our tests on over 100 crystals, our DFT code's and VASP's mean charges of an element differed by 0.01 e in the median, and by about 0.3 e at most, in perchlorates, where our DFT code's match a calculation with all the electrons."}, "notes": ["Sites are numbered by element in the order of the structure's list, and are given only where an element's atoms differ by 0.05 e or more.", "A Bader charge is not an oxidation state: in a salt it's usually smaller, and in an alloy it also counts how the atoms share the space.", "Our own script averages the atoms' charges, and gives any maximum of the density on a bond between two like atoms of a non-metal or metalloid to those atoms.", "Electrons between the atoms, as in an electride, count as an atom's unless the density has a maximum there.", "The remaining notes are on the crystal's structure and ground state.", "Without a U, r²SCAN+rVV10 can turn an insulating oxide or halide with moments into a metal.", "r²SCAN+rVV10 can give a metal moments that are too large, or that the real one lacks, and can choose the wrong order."], "caution": "The crystal's structure or ground state is in some doubt; see the notes after the results.", "structure": {"cell": {"a": 8.055, "c": 18.185}, "sites": [["Ag", "9d", 0.5, 0, 0.5], ["Zr", "3b", 0, 0, 0.5], ["Br", "6c", 0, 0, 0.2377], ["Br", "18h", 0.1516, 0.8484, 0.5873]], "relaxed_in": "r²SCAN+rVV10", "starting_structure": "a calculated one from the Alexandria database"}, "values": {"mean_charges_e": {"Ag": 0.58, "Zr": 2.27, "Br": -0.5}, "charges_of_unlike_sites_e": {"Br1": -0.37, "Br2": -0.54}, "mean_basin_volumes_Å3": {"Ag": 19.3, "Zr": 12.8, "Br": 33.5}}, "ground_state": {"method": "r²SCAN+rVV10", "program": "our DFT code", "energy_above_hull_meV_per_atom": 27, "magnetic_order": "ferromagnetic", "kind_of_order_is_decided_in_this_method": false}, "notes_on_the_results": {"notes": ["The remaining notes are on the crystal's structure and ground state.", "The magnetic order is undecided, since a rougher run with opposed spins, which are slight within the atomic spheres, ended near or below parallel spins and wasn't followed up.", "The ground state's Fermi level lies about 0.2 eV below a gap of about 1.9 eV, with 1 hole between them for every 12 atoms."]}, "run_times": {"this_property": ["Our DFT code, r²SCAN+rVV10 single point with Bader charges (12 atoms, 7×7×7 k-mesh, spin-polarised): 49 s on 16 vCPUs (Intel Xeon)."]}}